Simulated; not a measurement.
{"material": "amorphous Si₀.₈Al₀.₂O₁.₉ on Si", "family": "amorphous insulators on silicon, germanium and other cubic channels", "design": {"channel": "Si", "host": "Si", "guest": "Al", "share": 0.2, "nitrogen": 0}, "what": "one periodic stack of amorphous Si₀.₈Al₀.₂O₁.₉ and Si(001), with two interfaces", "formula": "Al8O92Si120", "method": "A stack is periodic, with two abrupt interfaces on Si(001), and has no native oxide, interlayer, hydrogen or fixed charge. The insulator has just enough extra anions to take the electrons of the faces' cut bonds. The insulator was melted and quenched between the faces by the learned potential PET-MAD, with every mass set to 25 u, under restraints that keep the channel whole, its back bonds free of anions, the anions apart and the film unpolarised. Then r²SCAN relaxed it for up to about eight steps at one k-point, with the channel's inner planes held, and lined up the two sides by the potentials at their atoms. The insulator's edges are medians over 6 cells of the glass alone, which PET-MAD quenched and r²SCAN relaxed. They are from PBE0 with 1/ε∞ of exact exchange, in one snapshot of PET-MAD's zero-point and 300 K vibrations. The channel's edges are HSE06's at r²SCAN's lattice, with the valence edge raised as spin–orbit coupling raises r²SCAN's. The code is our DFT code, but for the channel's lattice and spin–orbit shift and the glass's ε∞, which are VASP's.", "check_against_measurements": {"summary": "This method failed its check, against internal photoemission from one group on 12 channels and photoemission from seven groups on silicon. Between channels, a change in the insulator's conduction edge over the channel's valence edge was 0.68 eV off (root mean square), where 0.5 was allowed and predicting no change gives 0.70. A change of insulator was 0.69 eV off for electrons, against 0.64, and 0.87 for holes, against 0.92. Without silica, both were about twice as far off as predicting no change. Against internal photoemission, the conduction edges of insulators other than silica lay 0.5 eV too low on silicon, on average, and 0.5 eV too high on germanium. Barriers for holes were 0.7 eV too high on average, and Al₂O₃'s and HfO₂'s on silicon 0.9 to 2.3 eV too high. Nine of the alloy channels weren't compared, SiGe among them. The channel's gap, which the barrier for electrons subtracts, is unchecked, as are the density, the permittivity and the bonds.", "properties": {}}, "caveats": ["The potential feels no long-range field, and it sets where the ions near the interface end up, and so the interface's dipole. Melting eight pairs again in r²SCAN moved their mean barriers by up to 0.7 eV, and the standard errors leave that out.", "A stack has a gap if r²SCAN gives it over 0.3 eV at its one k-point. The others are averaged in, and the mean is unsound if they are the majority.", "By our own rule, a cell is partly crystallised if its cations' strongest Bragg peak is over half a perfect crystal's. Glassy ones have 0.15 to 0.4 of it, and some lie between.", "The hybrid's gaps of these glasses can miss those of real films by about 2 eV either way. Silica's is 9.9 eV against a measured 8.9 (Afanas'ev and Stesmans, 2000)."], "against_photoemission": "This very pair wasn't compared. In the check's SiO₂ on Si, the insulator's conduction edge over the channel's valence edge is 0.11 eV below the median of 3 series of measurements (whose values span 0.2 eV), and the barrier for holes is 1.13 eV above the median of 5 series of measurements (whose values span 0.5 eV). This design may miss by another amount.", "this_stack": {"electron_barrier_ev": 1.405, "hole_barrier_ev": 6.454, "r2scan_gap_at_one_k_point_ev": 1.027}, "mean_of_all_stacks": {"electron_barrier_ev": 2.781, "hole_barrier_ev": 5.078, "percent_with_a_gap": 80.0}, "partly_crystallised": false, "strongest_bragg_peak_of_the_cations": 0.289, "mean_atom_of_the_channel_faces": {"bonds_to_insulator_anions": 2.0, "bonds_to_insulator_cations": 0.0, "bonds_along_the_face": 0.0, "share_with_under_four_bonds": 0.0}, "largest_force_left_ev_angstrom": 0.105, "quench_ps": 13.8, "structure_from_learned_potential": {"lattice_angstrom": [[10.88, 0.0, 0.0], [0.0, 10.88, 0.0], [0.0, 0.0, 31.265]], "sites_fractional": [["Si", 0.966, 0.9702, 0.4412], ["Si", 0.2798, 0.269, 0.4317], ["Si", 0.0008, 0.4816, 0.4353], ["Si", 0.2824, 0.7797, 0.432], ["Si", 0.4921, 0.9816, 0.4401], ["Si", 0.7939, 0.276, 0.4385], ["Si", 0.4659, 0.4903, 0.4367], ["Si", 0.7739, 0.7482, 0.4414], ["Si", 0.1329, 0.3722, 0.3898], ["Si", 0.3908, 0.1244, 0.3924], ["Si", 0.1225, 0.8809, 0.3954], ["Si", 0.376, 0.6297, 0.3886], ["Si", 0.6312, 0.3814, 0.3987], ["Si", 0.8772, 0.1207, 0.3937], ["Si", 0.6332, 0.8679, 0.3969], ["Si", 0.8857, 0.6239, 0.3933], ["Si", 0.0013, 0.2465, 0.3487], ["Si", 0.2516, 0.0041, 0.3502], ["Si", 0.0053, 0.7522, 0.3492], ["Si", 0.2499, 0.5026, 0.3468], ["Si", 0.5104, 0.2551, 0.35], ["Si", 0.7479, 0.9993, 0.3501], ["Si", 0.5076, 0.7535, 0.3485], ["Si", 0.7515, 0.5029, 0.3505], ["Si", 0.125, 0.125, 0.3045], ["Si", 0.375, 0.375, 0.3045], ["Si", 0.125, 0.625, 0.3045], ["Si", 0.375, 0.875, 0.3045], ["Si", 0.625, 0.125, 0.3045], ["Si", 0.875, 0.375, 0.3045], ["Si", 0.625, 0.625, 0.3045], ["Si", 0.875, 0.875, 0.3045], ["Si", 0.0, 0.0, 0.261], ["Si", 0.25, 0.25, 0.261], ["Si", 0.0, 0.5, 0.261], ["Si", 0.25, 0.75, 0.261], ["Si", 0.5, 0.0, 0.261], ["Si", 0.75, 0.25, 0.261], ["Si", 0.5, 0.5, 0.261], ["Si", 0.75, 0.75, 0.261], ["Si", 0.125, 0.375, 0.2175], ["Si", 0.375, 0.125, 0.2175], ["Si", 0.125, 0.875, 0.2175], ["Si", 0.375, 0.625, 0.2175], ["Si", 0.625, 0.375, 0.2175], ["Si", 0.875, 0.125, 0.2175], ["Si", 0.625, 0.875, 0.2175], ["Si", 0.875, 0.625, 0.2175], ["Si", 0.0, 0.25, 0.174], ["Si", 0.25, 0.0, 0.174], ["Si", 0.0, 0.75, 0.174], ["Si", 0.25, 0.5, 0.174], ["Si", 0.5, 0.25, 0.174], ["Si", 0.75, 0.0, 0.174], ["Si", 0.5, 0.75, 0.174], ["Si", 0.75, 0.5, 0.174], ["Si", 0.125, 0.125, 0.1305], ["Si", 0.375, 0.375, 0.1305], ["Si", 0.125, 0.625, 0.1305], ["Si", 0.375, 0.875, 0.1305], ["Si", 0.625, 0.125, 0.1305], ["Si", 0.875, 0.375, 0.1305], ["Si", 0.625, 0.625, 0.1305], ["Si", 0.875, 0.875, 0.1305], ["Si", 0.0002, 0.0016, 0.086], ["Si", 0.2463, 0.2517, 0.0915], ["Si", 0.993, 0.5027, 0.0875], ["Si", 0.2473, 0.7555, 0.0878], ["Si", 0.4981, 0.0026, 0.0862], ["Si", 0.7463, 0.2523, 0.0837], ["Si", 0.5034, 0.4958, 0.0877], ["Si", 0.7446, 0.7539, 0.0868], ["Si", 0.1119, 0.3617, 0.0499], ["Si", 0.3702, 0.1376, 0.0476], ["Si", 0.1316, 0.8813, 0.0416], ["Si", 0.3725, 0.6237, 0.0496], ["Si", 0.618, 0.3763, 0.0377], ["Si", 0.8728, 0.1241, 0.0413], ["Si", 0.6138, 0.8735, 0.0413], ["Si", 0.8693, 0.6279, 0.0435], ["Si", 0.0172, 0.2311, 0.9986], ["Si", 0.2374, 0.038, 0.0018], ["Si", 0.9834, 0.7714, 0.0028], ["Si", 0.25, 0.4821, 0.015], ["Si", 0.4492, 0.2821, 0.9983], ["Si", 0.7688, 0.9718, 0.0016], ["Si", 0.4976, 0.7261, 0.0011], ["Si", 0.7189, 0.5336, 0.9987], ["O", 0.9975, 0.5972, 0.5835], ["O", 0.4859, 0.6937, 0.8094], ["O", 0.1733, 0.5385, 0.6358], ["O", 0.2332, 0.64, 0.9157], ["Si", 0.3449, 0.7362, 0.9153], ["O", 0.6177, 0.7762, 0.6107], ["O", 0.4462, 0.0253, 0.5639], ["O", 0.0924, 0.7325, 0.715], ["O", 0.8548, 0.243, 0.5652], ["O", 0.1497, 0.5473, 0.9842], ["O", 0.5397, 0.0462, 0.9068], ["Si", 0.7774, 0.4899, 0.661], ["Si", 0.0359, 0.8734, 0.7088], ["O", 0.3359, 0.0125, 0.9623], ["Si", 0.2768, 0.4042, 0.7176], ["O", 0.0297, 0.097, 0.6083], ["Al", 0.6418, 0.5542, 0.5101], ["Si", 0.0001, 0.2251, 0.5798], ["O", 0.0412, 0.1805, 0.7725], ["Si", 0.4101, 0.093, 0.9266], ["O", 0.4318, 0.6018, 0.6219], ["Si", 0.8525, 0.2387, 0.8616], ["O", 0.4954, 0.8556, 0.7502], ["O", 0.5297, 0.2335, 0.8065], ["Si", 0.2816, 0.9645, 0.8574], ["O", 0.2825, 0.1893, 0.8106], ["O", 0.8873, 0.8723, 0.7031], ["O", 0.0547, 0.7356, 0.524], ["O", 0.7641, 0.2155, 0.4846], ["O", 0.7718, 0.167, 0.8976], ["O", 0.7533, 0.5304, 0.7117], ["O", 0.4396, 0.108, 0.7448], ["O", 0.0134, 0.0353, 0.4832], ["O", 0.1017, 0.9479, 0.6711], ["O", 0.2517, 0.7039, 0.4761], ["O", 0.8606, 0.1057, 0.6848], ["O", 0.8324, 0.6221, 0.8499], ["Si", 0.88, 0.7091, 0.8107], ["Si", 0.4108, 0.8062, 0.7871], ["O", 0.7692, 0.8073, 0.8007], ["O", 0.0335, 0.732, 0.9554], ["Si", 0.7276, 0.8588, 0.5888], ["O", 0.0042, 0.7875, 0.8224], ["O", 0.3518, 0.4392, 0.6764], ["Al", 0.1192, 0.1838, 0.8217], ["O", 0.6092, 0.6329, 0.9868], ["O", 0.9021, 0.0007, 0.8143], ["O", 0.9605, 0.3004, 0.9576], ["O", 0.3715, 0.3793, 0.4492], ["Si", 0.7978, 0.9718, 0.6776], ["Si", 0.8345, 0.5009, 0.753], ["O", 0.7023, 0.4147, 0.5274], ["O", 0.8253, 0.3903, 0.8746], ["O", 0.0343, 0.8445, 0.6001], ["O", 0.0317, 0.3519, 0.6081], ["O", 0.7195, 0.952, 0.8663], ["Si", 0.7502, 0.4986, 0.8442], ["Si", 0.4004, 0.2062, 0.7802], ["Al", 0.2693, 0.4495, 0.7981], ["Si", 0.0303, 0.9275, 0.8051], ["Al", 0.7739, 0.2304, 0.6945], ["Si", 0.7623, 0.948, 0.817], ["O", 0.3875, 0.8755, 0.4491], ["O", 0.2519, 0.5737, 0.5384], ["O", 0.7247, 0.664, 0.481], ["Al", 0.9043, 0.4253, 0.9292], ["O", 0.0908, 0.2181, 0.5408], ["O", 0.2798, 0.754, 0.769], ["O", 0.3741, 0.7985, 0.5497], ["O", 0.8677, 0.861, 0.4553], ["O", 0.6734, 0.948, 0.5526], ["Al", 0.3919, 0.6527, 0.5272], ["O", 0.6078, 0.5182, 0.8563], ["O", 0.7761, 0.2228, 0.818], ["O", 0.2459, 0.9568, 0.6038], ["O", 0.7567, 0.3442, 0.6591], ["O", 0.7811, 0.4894, 0.9549], ["Al", 0.555, 0.9943, 0.7374], ["Si", 0.7391, 0.27, 0.5326], ["Si", 0.3136, 0.5676, 0.6497], ["O", 0.373, 0.9188, 0.8199], ["O", 0.1501, 0.3298, 0.7151], ["O", 0.0208, 0.5207, 0.9129], ["Si", 0.5716, 0.6364, 0.6057], ["O", 0.2818, 0.8547, 0.8921], ["Si", 0.15, 0.6311, 0.5062], ["O", 0.3516, 0.3944, 0.9911], ["O", 0.4072, 0.7681, 0.9613], ["O", 0.623, 0.1855, 0.5483], ["O", 0.0703, 0.5354, 0.4778], ["Si", 0.9788, 0.7402, 0.5686], ["O", 0.0694, 0.9312, 0.7561], ["O", 0.5451, 0.031, 0.4857], ["O", 0.5514, 0.6112, 0.5546], ["O", 0.4487, 0.2211, 0.9498], ["O", 0.1253, 0.3778, 0.7996], ["O", 0.9231, 0.5207, 0.6545], ["O", 0.9277, 0.3852, 0.7431], ["O", 0.6615, 0.984, 0.6979], ["Si", 0.2264, 0.6836, 0.7278], ["O", 0.3179, 0.0868, 0.8848], ["Si", 0.4791, 0.5921, 0.8471], ["O", 0.6643, 0.0333, 0.7871], ["Si", 0.0332, 0.4968, 0.619], ["O", 0.2348, 0.9877, 0.5222], ["O", 0.4899, 0.5631, 0.4836], ["Si", 0.5705, 0.0488, 0.5372], ["O", 0.9086, 0.6211, 0.7703], ["O", 0.7252, 0.0027, 0.9532], ["O", 0.6845, 0.235, 0.7398], ["O", 0.8961, 0.3823, 0.4503], ["O", 0.4552, 0.6705, 0.8899], ["Al", 0.1418, 0.107, 0.5054], ["Si", 0.0556, 0.3177, 0.7562], ["O", 0.8764, 0.8716, 0.9939], ["Si", 0.6632, 0.1918, 0.7874], ["O", 0.3592, 0.3483, 0.7585], ["Si", 0.6886, 0.0439, 0.906], ["O", 0.2385, 0.5338, 0.7467], ["O", 0.3667, 0.4998, 0.8362], ["O", 0.2216, 0.1957, 0.4697], ["O", 0.675, 0.5539, 0.6305], ["O", 0.7518, 0.4587, 0.7943], ["O", 0.8314, 0.7683, 0.5677], ["O", 0.1265, 0.1311, 0.9855], ["Si", 0.3242, 0.9375, 0.5583], ["O", 0.7885, 0.9354, 0.628], ["Si", 0.1064, 0.6095, 0.9398], ["O", 0.9973, 0.2162, 0.8593], ["Si", 0.1033, 0.9678, 0.6181], ["O", 0.1395, 0.9996, 0.8352], ["O", 0.3112, 0.6755, 0.6863]]}, "structure_after_r2scan": {"lattice_angstrom": [[10.88, 0.0, 0.0], [0.0, 10.88, 0.0], [0.0, 0.0, 31.265]], "sites_fractional": [["Si", 0.9645, 0.9686, 0.4379], ["Si", 0.2796, 0.2651, 0.4296], ["Si", 0.9991, 0.4784, 0.4323], ["Si", 0.2798, 0.777, 0.4292], ["Si", 0.4907, 0.9776, 0.4368], ["Si", 0.7905, 0.2747, 0.4354], ["Si", 0.4637, 0.4884, 0.4339], ["Si", 0.7733, 0.7456, 0.4385], ["Si", 0.1319, 0.3682, 0.3888], ["Si", 0.3911, 0.1225, 0.3909], ["Si", 0.1211, 0.8797, 0.3938], ["Si", 0.3742, 0.628, 0.3867], ["Si", 0.6299, 0.3815, 0.3975], ["Si", 0.8743, 0.1191, 0.3921], ["Si", 0.6324, 0.8647, 0.3956], ["Si", 0.886, 0.6222, 0.3917], ["Si", 0.9996, 0.2451, 0.3477], ["Si", 0.2514, 0.0032, 0.3492], ["Si", 0.0046, 0.7515, 0.3481], ["Si", 0.2477, 0.5, 0.346], ["Si", 0.5096, 0.2546, 0.349], ["Si", 0.7462, 0.9972, 0.349], ["Si", 0.5062, 0.7526, 0.3474], ["Si", 0.7511, 0.502, 0.3494], ["Si", 0.125, 0.125, 0.3045], ["Si", 0.375, 0.375, 0.3045], ["Si", 0.125, 0.625, 0.3045], ["Si", 0.375, 0.875, 0.3045], ["Si", 0.625, 0.125, 0.3045], ["Si", 0.875, 0.375, 0.3045], ["Si", 0.625, 0.625, 0.3045], ["Si", 0.875, 0.875, 0.3045], ["Si", 0.0, 0.0, 0.261], ["Si", 0.25, 0.25, 0.261], ["Si", 0.0, 0.5, 0.261], ["Si", 0.25, 0.75, 0.261], ["Si", 0.5, 0.0, 0.261], ["Si", 0.75, 0.25, 0.261], ["Si", 0.5, 0.5, 0.261], ["Si", 0.75, 0.75, 0.261], ["Si", 0.125, 0.375, 0.2175], ["Si", 0.375, 0.125, 0.2175], ["Si", 0.125, 0.875, 0.2175], ["Si", 0.375, 0.625, 0.2175], ["Si", 0.625, 0.375, 0.2175], ["Si", 0.875, 0.125, 0.2175], ["Si", 0.625, 0.875, 0.2175], ["Si", 0.875, 0.625, 0.2175], ["Si", 0.0, 0.25, 0.174], ["Si", 0.25, 0.0, 0.174], ["Si", 0.0, 0.75, 0.174], ["Si", 0.25, 0.5, 0.174], ["Si", 0.5, 0.25, 0.174], ["Si", 0.75, 0.0, 0.174], ["Si", 0.5, 0.75, 0.174], ["Si", 0.75, 0.5, 0.174], ["Si", 0.125, 0.125, 0.1305], ["Si", 0.375, 0.375, 0.1305], ["Si", 0.125, 0.625, 0.1305], ["Si", 0.375, 0.875, 0.1305], ["Si", 0.625, 0.125, 0.1305], ["Si", 0.875, 0.375, 0.1305], ["Si", 0.625, 0.625, 0.1305], ["Si", 0.875, 0.875, 0.1305], ["Si", 0.0005, 0.0014, 0.0855], ["Si", 0.2463, 0.2511, 0.0908], ["Si", 0.9933, 0.5023, 0.0866], ["Si", 0.247, 0.7551, 0.087], ["Si", 0.4986, 0.0022, 0.0857], ["Si", 0.7465, 0.2518, 0.0833], ["Si", 0.5026, 0.4957, 0.0872], ["Si", 0.7454, 0.7525, 0.0862], ["Si", 0.1123, 0.361, 0.0484], ["Si", 0.3699, 0.136, 0.0462], ["Si", 0.1298, 0.8802, 0.0399], ["Si", 0.3708, 0.6217, 0.0484], ["Si", 0.6174, 0.3754, 0.0366], ["Si", 0.8726, 0.1231, 0.0401], ["Si", 0.6136, 0.8716, 0.0403], ["Si", 0.8686, 0.6274, 0.0414], ["Si", 0.0181, 0.229, 0.9972], ["Si", 0.2354, 0.038, 0.0004], ["Si", 0.9804, 0.7727, 0.0003], ["Si", 0.2517, 0.4784, 0.0128], ["Si", 0.4486, 0.281, 0.9972], ["Si", 0.769, 0.9695, 0.0005], ["Si", 0.4978, 0.7224, 0.0002], ["Si", 0.7165, 0.5329, 0.9969], ["O", 0.993, 0.5903, 0.5812], ["O", 0.4838, 0.6918, 0.8074], ["O", 0.1681, 0.5321, 0.6335], ["O", 0.2295, 0.6409, 0.9118], ["Si", 0.3436, 0.734, 0.9143], ["O", 0.6137, 0.7683, 0.6083], ["O", 0.4429, 0.0207, 0.5609], ["O", 0.0902, 0.728, 0.7134], ["O", 0.8534, 0.2369, 0.5621], ["O", 0.154, 0.544, 0.9809], ["O", 0.5353, 0.0437, 0.903], ["Si", 0.7715, 0.4803, 0.6592], ["Si", 0.0334, 0.8685, 0.7068], ["O", 0.3307, 0.0106, 0.9594], ["Si", 0.2747, 0.4005, 0.7159], ["O", 0.0268, 0.0887, 0.6051], ["Al", 0.6401, 0.55, 0.5071], ["Si", 0.9979, 0.2181, 0.577], ["O", 0.0408, 0.1785, 0.7709], ["Si", 0.4081, 0.092, 0.9253], ["O", 0.4266, 0.5958, 0.6192], ["Si", 0.8508, 0.2377, 0.8606], ["O", 0.4943, 0.8533, 0.748], ["O", 0.5301, 0.2327, 0.8044], ["Si", 0.2823, 0.9635, 0.856], ["O", 0.2809, 0.1888, 0.8079], ["O", 0.8852, 0.8656, 0.6998], ["O", 0.0508, 0.7296, 0.5218], ["O", 0.7616, 0.2126, 0.4816], ["O", 0.7667, 0.1658, 0.8951], ["O", 0.7499, 0.5216, 0.7097], ["O", 0.4415, 0.1061, 0.7431], ["O", 0.0126, 0.0346, 0.4798], ["O", 0.0992, 0.9409, 0.6686], ["O", 0.2473, 0.7015, 0.4733], ["O", 0.8591, 0.0995, 0.6804], ["O", 0.8316, 0.6199, 0.8474], ["Si", 0.8775, 0.7076, 0.8087], ["Si", 0.4102, 0.8047, 0.7854], ["O", 0.7677, 0.8071, 0.7991], ["O", 0.0334, 0.7298, 0.9532], ["Si", 0.7229, 0.8511, 0.5862], ["O", 0.0033, 0.7843, 0.8193], ["O", 0.3475, 0.434, 0.674], ["Al", 0.1178, 0.1833, 0.8206], ["O", 0.6069, 0.6308, 0.9825], ["O", 0.9018, 0.9985, 0.8126], ["O", 0.9604, 0.296, 0.9552], ["O", 0.369, 0.3784, 0.4463], ["Si", 0.7957, 0.9656, 0.6749], ["Si", 0.8319, 0.4982, 0.7515], ["O", 0.6994, 0.4096, 0.5249], ["O", 0.8239, 0.3887, 0.8728], ["O", 0.0311, 0.8371, 0.5979], ["O", 0.029, 0.3449, 0.6053], ["O", 0.7193, 0.9504, 0.8657], ["Si", 0.7496, 0.496, 0.8429], ["Si", 0.401, 0.2034, 0.7786], ["Al", 0.2697, 0.4445, 0.7967], ["Si", 0.0296, 0.925, 0.8033], ["Al", 0.7651, 0.2183, 0.6912], ["Si", 0.762, 0.9466, 0.8167], ["O", 0.3842, 0.8737, 0.4462], ["O", 0.2499, 0.5698, 0.5356], ["O", 0.7228, 0.6605, 0.4781], ["Al", 0.9048, 0.4247, 0.9296], ["O", 0.0899, 0.2123, 0.5385], ["O", 0.28, 0.7528, 0.766], ["O", 0.373, 0.7932, 0.547], ["O", 0.8671, 0.8587, 0.4522], ["O", 0.6686, 0.9389, 0.5496], ["Al", 0.3904, 0.6472, 0.5244], ["O", 0.607, 0.5171, 0.8539], ["O", 0.7782, 0.2216, 0.8158], ["O", 0.2435, 0.9488, 0.6016], ["O", 0.7483, 0.3351, 0.6568], ["O", 0.7778, 0.4882, 0.9524], ["Al", 0.5556, 0.9917, 0.7362], ["Si", 0.7368, 0.2648, 0.5297], ["Si", 0.3088, 0.5616, 0.6473], ["O", 0.371, 0.9186, 0.8172], ["O", 0.148, 0.327, 0.7135], ["O", 0.0193, 0.5187, 0.9108], ["Si", 0.5673, 0.6284, 0.6034], ["O", 0.2846, 0.8532, 0.8897], ["Si", 0.1481, 0.6272, 0.5034], ["O", 0.3516, 0.3927, 0.9869], ["O", 0.4064, 0.765, 0.9598], ["O", 0.6224, 0.1779, 0.5458], ["O", 0.0679, 0.5318, 0.4752], ["Si", 0.9752, 0.7333, 0.5663], ["O", 0.0651, 0.9292, 0.7537], ["O", 0.5431, 0.0262, 0.483], ["O", 0.549, 0.6043, 0.5523], ["O", 0.4522, 0.2178, 0.9483], ["O", 0.1248, 0.3764, 0.7979], ["O", 0.9168, 0.5103, 0.6516], ["O", 0.9298, 0.3873, 0.7417], ["O", 0.6609, 0.9837, 0.6961], ["Si", 0.2248, 0.6796, 0.726], ["O", 0.3166, 0.0876, 0.8823], ["Si", 0.478, 0.5906, 0.8457], ["O", 0.6646, 0.0309, 0.786], ["Si", 0.0284, 0.4893, 0.6166], ["O", 0.2307, 0.9813, 0.5202], ["O", 0.4877, 0.5612, 0.481], ["Si", 0.568, 0.0425, 0.5343], ["O", 0.9022, 0.6221, 0.7672], ["O", 0.7167, 0.0064, 0.9529], ["O", 0.685, 0.2293, 0.7381], ["O", 0.8932, 0.3804, 0.4472], ["O", 0.453, 0.6695, 0.8878], ["Al", 0.1411, 0.1027, 0.5025], ["Si", 0.0543, 0.3159, 0.7549], ["O", 0.8757, 0.8724, 0.9868], ["Si", 0.6641, 0.1895, 0.7862], ["O", 0.3591, 0.3451, 0.7561], ["Si", 0.6842, 0.0432, 0.9054], ["O", 0.2377, 0.5304, 0.7447], ["O", 0.3681, 0.4964, 0.8335], ["O", 0.2252, 0.1914, 0.4683], ["O", 0.6701, 0.5461, 0.6285], ["O", 0.7508, 0.456, 0.7928], ["O", 0.8277, 0.7617, 0.5653], ["O", 0.1272, 0.131, 0.9818], ["Si", 0.3216, 0.9314, 0.5558], ["O", 0.7821, 0.9289, 0.6254], ["Si", 0.106, 0.6075, 0.9379], ["O", 0.9957, 0.215, 0.8572], ["Si", 0.1007, 0.9604, 0.6157], ["O", 0.14, 0.9964, 0.8326], ["O", 0.3057, 0.6704, 0.6834]]}, "definitions": "The barrier for holes is the channel's valence edge less the insulator's, and that for electrons is the insulator's conduction edge less the channel's. By our own rule, the glass's valence edge passes over one filled level for every 20 anions, which in oxides usually puts it 0.2 to 0.7 eV under the highest, and with nitrogen can put it further. Its conduction edge passes over up to as many empty levels that are spread over fewer than ten atoms.", "run_times": ["r²SCAN and HSE06 on the channel's crystal in our DFT code (8 atoms): 26 s on 16 vCPUs (Intel Xeon).", "melt, quench and vibrations of the glass with PET-MAD, 6 runs (116 atoms): 2,184 to 2,346 s each on 4 vCPUs (AMD EPYC).", "r²SCAN relaxation of the glass in our DFT code, 6 runs (116 atoms): 107 to 225 s each on 16 vCPUs (AMD EPYC, Intel Xeon).", "levels of the glass in our DFT code, once with HSE06 and twice with dielectric-dependent PBE0, 6 runs (116 atoms): 189 to 423 s each on 16 vCPUs (AMD EPYC).", "melt and quench of the insulator on the channel with PET-MAD, 10 runs (220 atoms): 942 to 1,181 s each on 16 vCPUs (AMD EPYC).", "r²SCAN relaxation of the stack in our DFT code, 10 runs (220 atoms): 77 to 316 s each on 16 vCPUs (AMD EPYC, Intel Xeon)."]}